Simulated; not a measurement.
{"formula": "Th2Cu4GaSi3", "space_group": "P-4m2", "property": "relaxed structure and formation energy", "method": {"name": "r²SCAN", "program": "our DFT code", "known_error": "On alloys and other crystals with few anions or none in our tests, it missed measured formation enthalpies by 0.05 eV per atom and volumes by 1.5% on average. Its competing phases and elements may have used any of our builds. Put on one zero, their energies agreed within 0.13 meV per atom in nine of ten, but about one magnetic run in fifty ended in another state."}, "notes": ["A learned potential took the relaxation's first steps, and DFT finished it. No distortion of lower symmetry was looked for, except any that an order of spins or orbitals brings, so the crystal may be unstable against one.", "The values with spin–orbit coupling rest on a further run, with no atom moved. All the others leave it out. In our tests on ThN and ThTe, the coupling raised the formation energy by 0.01 eV per atom in our DFT code, but by 0.06 and 0.03 in VASP.", "The hull is built from a list of measured and predicted phases of these elements, in the same method. Most of those were relaxed by a learned potential and then loosely by DFT, which in a few left the potential's cell as it was.", "In our tests the cohesive energies of 22 transition metals missed by 0.4 eV per atom on average, and a compound carries its elements' errors in proportion.", "In our tests the cohesive energies of Th to Cm missed by up to 1 eV per atom.", "The states at the Fermi level are averaged over about 0.1 eV.", "A label such as Cu1 counts that element's sites, in the structure's order.", "The formation energy is relative to fcc Th, fcc Cu, α-Ga and diamond Si.", "Our list of phases has no other structure of this formula, so none was compared.", "Thorium has no stable isotope, so this crystal is radioactive."], "structure": {"cell": {"a": 4.123, "c": 9.867}, "sites": [["Th", "2g", 0, 0.5, 0.244], ["Cu", "1a", 0, 0, 0], ["Cu", "1b", 0.5, 0.5, 0], ["Cu", "2g", 0, 0.5, 0.6328], ["Ga", "1c", 0.5, 0.5, 0.5], ["Si", "1d", 0, 0, 0.5], ["Si", "2g", 0, 0.5, 0.8721]], "relaxed_in": "r²SCAN", "before_relaxation": {"source": "a calculated one from the Alexandria database", "space_group": "P-4m2", "cell": {"a": 4.141, "c": 9.933}, "sites": [["Th", "2g", 0, 0.5, 0.2443], ["Cu", "1a", 0, 0, 0], ["Cu", "1b", 0.5, 0.5, 0], ["Cu", "2g", 0, 0.5, 0.6337], ["Ga", "1c", 0.5, 0.5, 0.5], ["Si", "1d", 0, 0, 0.5], ["Si", "2g", 0, 0.5, 0.8718]]}}, "values": {"formation_energy_eV_per_atom": -0.572, "energy_above_hull_meV_per_atom": 0, "cohesive_energy_eV_per_atom": 5.0, "band_gap_eV": 0.0, "states_at_fermi_level_per_eV_per_atom": 0.26, "unenhanced_sommerfeld_coefficient_mJ_per_K2_per_mol_of_atoms": 0.61, "density_g_per_cm3": 8.64, "volume_Å3_per_atom": 16.77, "magnetic_order": "none", "formation_energy_with_spin_orbit_eV_per_atom": -0.573, "band_gap_with_spin_orbit_eV": 0.0, "states_at_fermi_level_with_spin_orbit_per_eV_per_atom": 0.26, "dimensions_of_bonding": 3, "is_polar": false, "nearest_neighbours_Å": {"Cu–Si": 2.36, "Cu–Ga": 2.44, "Th–Si": 3.13}, "neighbours": {"Th": "6 Si (4 at 3.13 and 2 at 3.26 Å), 8 Cu (4 at 3.16 and 4 at 3.17 Å) and 2 Ga at 3.26 Å [1 more Si at 3.67 Å]", "Cu1 and Cu2": "4 Si at 2.42 Å, 4 Cu at 2.92 Å and 4 Th at 3.17 Å", "Cu3": "3 Si (1 at 2.36 and 2 at 2.44 Å), 2 Ga at 2.44 Å and 4 Th at 3.16 Å", "Ga": "4 Cu at 2.44 Å, 4 Si at 2.92 Å and 4 Th at 3.26 Å", "Si1": "4 Cu at 2.44 Å, 4 Ga at 2.92 Å and 4 Th at 3.26 Å [distorted cuboctahedron]", "Si2": "5 Cu (1 at 2.36 and 4 at 2.42 Å) and 4 Th at 3.13 Å [1 more Th at 3.67 Å]"}, "shortest_distances_of_other_pairs_Å": {"Si–Si": 3.86}, "lowest_mixture_of_other_formulas": [{"formula": "ThCu2Si2", "space_group": "I4/mmm", "share_of_atoms": 0.614, "formation_energy_eV_per_atom": -0.597, "structure_is_from": "the Materials Project"}, {"formula": "Th2Cu3Ga5", "space_group": "Ibam", "share_of_atoms": 0.151, "formation_energy_eV_per_atom": -0.527, "structure_is_from": "Alexandria"}, {"formula": "Th3Cu4Si4", "space_group": "Immm", "share_of_atoms": 0.15, "formation_energy_eV_per_atom": -0.67, "structure_is_from": "Alexandria"}, {"formula": "ThCu9Ga4", "space_group": "I4/mcm", "share_of_atoms": 0.085, "formation_energy_eV_per_atom": -0.26, "structure_is_by_analogy": true}], "energy_above_that_mixture_meV_per_atom": -4}, "notes_on_the_results": {"notes": ["No lower state came from starting with parallel spins."]}, "run_times": {"relaxation_and_ground_state": ["The learned potential PET-MAD, first guess at the structure, which DFT may not use (10 atoms): 9 s on 4 vCPUs (AMD EPYC).", "Our DFT code, r²SCAN single point, 5 runs (10 atoms): from 9 s (196 k-points, light settings) to 41 s (576 k-points) on 4 vCPUs (Intel Xeon), summing to 1.8 min.", "Our DFT code, r²SCAN relaxation (10 atoms, 256 k-points, 6 steps): 19 s on 16 vCPUs (Intel Xeon).", "Our DFT code, r²SCAN single point with band energies (10 atoms, 256 k-points, bands at 144 k-points): 14 s on 16 vCPUs (Intel Xeon).", "Our DFT code, r²SCAN single point with density of states (10 atoms, 147 k-points, 1,176-point k-mesh for the density of states): 37 s on 4 vCPUs (Intel Xeon).", "Our DFT code, r²SCAN+SOC single point with density of states (10 atoms, 147 k-points, 1,176-point k-mesh for the density of states): 32 s on 16 vCPUs (Intel Xeon).", "Together these used 28 vCPU-minutes."]}}